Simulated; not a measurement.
{"material": "A free film of antipolar orthorhombic (Pbca) Hf0.5Zr0.5O2 with (201) faces, 8 layers of cations thick, at its crystal's own lattice, with 6 × (H2O taken up) on each face of the cell", "series": ["A free film of antipolar orthorhombic (Pbca) Hf0.5Zr0.5O2 with (201) faces, 8 layers of cations thick, at its crystal's own lattice, with both faces ended alike. What changes is the ending.", "A free film of a compound in the phase antipolar orthorhombic (Pbca) with (201) faces, 8 layers of cations thick, at its crystal's own lattice, with 6 × (H2O taken up) on each face of the cell. What changes is the compound.", "A free film of antipolar orthorhombic (Pbca) Hf0.5Zr0.5O2 with (201) faces, 8 layers of cations thick, at its crystal's own lattice, with n × (H2O taken up) on each face of the cell. What changes is the number n."], "method": "Plane-wave PAW DFT in VASP 6.6.1, with static nuclei and a 600 eV cutoff, on a neutral periodic film of Hf16Zr16O76H24 with 14 Å of vacuum and a dipole correction. It was cut from the crystal's r²SCAN+rVV10 structure (indexed on a cell of 10.023, 5.238 and 5.063 Å at 90.0°, 90.0° and 90.0°), with a face of 5.238 × 14.248 Å at 90.0°. Hf and Zr fill alternate planes, which cross the film. Energies are on a 2×1 k-mesh that is shifted off Γ. Levels are on a 2×2 one with Γ, which can miss a band's edge, and so are HSE06's energies, as differences from r²SCAN+rVV10's. One-shot HSE06 is HSE06's energy and levels on r²SCAN+rVV10's orbitals, without self-consistency. There is no vibrational energy, substrate or electrode. The learned potential PET-MAD, with an electrostatic term of ours, relaxed 3534 arrangements of a face on 5 cuts of the crystal, with the inside held, and then 128 whole films. It also relaxed 10 starts made from the forms that like films take at another thickness or strain, in a smaller cell or in a like compound, or from its own with Hf and Zr exchanged. This film comes from such a start. With steps from PET-MAD, r²SCAN+rVV10 relaxed 10 structures, and this is the lowest that keeps the phase. The others ended +0.00, +0.00, +0.06, +0.08, +0.08, +0.08, +0.08, +0.17 and +0.32 eV from it. No larger cell was searched, and no other phase unless this film or a like one fell into it. Every atom was free, with no symmetry. The other functionals' values are single points on that structure and on its crystal's. By our own marks, a film keeps its phase if at most a twentieth of its middle layers' bonds break, as few are new, and as vectors they lie within 0.35 Å of the crystal's on average. A bond that moves by over 1.2 Å counts as broken.", "known_errors": ["r²SCAN+rVV10's adsorption energies of water, with no vibrations, against 10 heats measured on oxides' powders: 39% off on average (our mark is 25%), and 10 are too large in size; the changes between them are 59% off (mark 50%), and 26 of 33 go the right way. This missed our marks.", "r²SCAN+rVV10's adsorption energies of water and ammonia, with no vibrations, against 6 from thermal desorption off single faces of TiO2 and MgO: 24% off on average (our mark is 25%), and 5 are too large in size; the changes between them are 40% off (mark 50%), and 6 of 6 go the right way. This met our marks.", "r²SCAN+rVV10's surface energies with water, against 7 measured on powders: 62% off on average (our mark is 25%), and 0 are too large in size; the changes between them are 92% off (mark 50%), and 13 of 17 go the right way. This missed our marks.", "The crystals' ionisation energies in HSE06, one-shot or self-consistent, against 9 from photoemission on oxides and GaN: 7% off on average (our mark is 10%), and 3 are too large in size; the changes between them are 71% off (mark 50%), and 24 of 27 go the right way. This missed our marks.", "A search with twice the effort, from another seed, found a lower form, by over 0.02 J/m², in 3 of 34 films with an ending or moved ions that keep their phase. The largest gain was 0.09 J/m², or 8% of their mean surface energy.", "The records give the forms so found, but a film with no such start may have missed as much.", "With hydrogen on the faces, the levels depend on which of several nearly tied arrangements is lowest. In 33 of our first 94 watered films with several forms, those within 0.1 eV of each other differed by over 0.5 eV in the vacuum's step, and by up to 1.9 eV, or 30% of an ionisation energy.", "In PBEsol, Quantum ESPRESSO's energies for each area differ from VASP's by 1.1% on average, in 82 of our bare films.", "On average over the 306 of our bare Hf0.5Zr0.5O2 films that had both, one-shot HSE06 differs from self-consistent HSE06 by 0.2% in the energy for each area, +0.05 eV (+0.6%) in the ionisation energy and +0.13 eV (+2.4%) in the gap."], "doubts": ["Some of these results are doubtful; see the notes after them."], "thickness_at_the_crystal's_density_nm": 1.42, "r²SCAN+rVV10_phase": "Of the 162 bonds that its middle has as cut, it has broken 0, and it has made 0 new. As vectors they lie 0.06 Å from the crystal's. The coordination there is 6.8. So it keeps its phase.", "energies": {"about": "The film's energy over that of its crystal and the gases, for the area of its two faces, so it's their mean. The cell takes up 12 H2O, as free molecules at 0 K.", "surface_energy_J_per_m2": {"r²SCAN+rVV10": -0.059, "r²SCAN": -0.131, "PBEsol": -0.194, "LDA": -0.44, "one-shot HSE06": -0.056}, "the_compound's_usual_phase": "monoclinic (P2₁/c)", "the_film's_energy_over_that_phase's_crystal_and_the_gases_meV_per_cation": {"r²SCAN+rVV10": 4.4, "r²SCAN": 2.8, "PBEsol": -15.5, "LDA": -101.2, "one-shot HSE06": 38.6}, "its_own_crystal's_part_of_that_meV_per_cation": {"r²SCAN+rVV10": 21.6, "r²SCAN": 40.9, "PBEsol": 40.9, "LDA": 26.8, "one-shot HSE06": 54.8}, "coverage": "8.04 × (H2O taken up) per nm²", "energy_of_the_change_from_the_bare_film_eV": {"for": "each (H2O taken up)", "r²SCAN+rVV10": -1.503, "r²SCAN": -1.368, "PBEsol": -1.336, "LDA": -1.716, "one-shot HSE06": -1.223, "methods_agree_on_the_sign": "yes"}}, "r²SCAN+rVV10_stress": {"about": "The film's stress beyond its crystal's, as the mean of its two faces. It's positive where a face would shrink, and x is along the cell's first axis.", "surface_stress_N_per_m": {"xx": -0.53, "yy": 0.47, "xy": 0.24}}, "levels_eV": {"the_top's_vacuum_over_the_bottom's": {"r²SCAN+rVV10": -0.23, "r²SCAN": -0.23, "PBEsol": -0.21, "LDA": -0.21}, "about_the_edges": "Against the vacuum beside each face. The film's own edges are its last filled and first empty levels, wherever in the film they lie. The crystal's edges are those of the bulk, placed by the mean potential at the middle layers' cations, so they leave out surface states and confinement.", "the_film's_own_edges": {"r²SCAN+rVV10": {"top": {"ionisation_energy": 6.63, "electron_affinity": 2.17}, "bottom": {"ionisation_energy": 6.85, "electron_affinity": 2.4}, "gap": 4.45}, "one-shot HSE06": {"top": {"ionisation_energy": 7.41, "electron_affinity": 1.7}, "bottom": {"ionisation_energy": 7.64, "electron_affinity": 1.92}, "gap": 5.72}}, "the_crystal's_edges": {"r²SCAN+rVV10": {"top": {"ionisation_energy": 6.77, "electron_affinity": 2.29}, "bottom": {"ionisation_energy": 7.0, "electron_affinity": 2.52}, "gap": 4.48}, "one-shot HSE06": {"top": {"ionisation_energy": 7.53, "electron_affinity": 1.82}, "bottom": {"ionisation_energy": 7.75, "electron_affinity": 2.05}, "gap": 5.7}}, "change_in_the_crystal's_ionisation_energy_from_the_bare_film_as_the_faces'_mean": {"r²SCAN+rVV10": 0.4, "one-shot HSE06": 0.4, "methods_agree_on_the_sign": "yes"}}, "r²SCAN+rVV10_structure": {"about": "Coordinations are Hoppe's effective ones, with their weighted bond lengths. An anion's charge is Bader's, with its hydrogens'. A face's anions are those down to 1.2 Å under its outer layer of cations.", "space_group_within_0.05_A": "P1", "its_cut_leaves_two_like_faces": true, "the_crystal": {"coordination": 6.9, "bond_A": 2.141, "bader_charge_e": 2.67, "anions": ["8 O on 3 cations at 2.11 Å, -1.33 e", "8 O on 4 cations at 2.18 Å, -1.34 e"]}, "layers_of_cations_from_the_top": {"coordination": [6.3, 6.9, 6.8, 6.8, 6.8, 6.8, 6.9, 6.3], "bond_A": [2.115, 2.143, 2.141, 2.141, 2.141, 2.141, 2.14, 2.116], "bader_charge_e": [2.66, 2.68, 2.67, 2.67, 2.67, 2.67, 2.67, 2.67]}, "spacings_between_them_A": [1.685, 1.819, 1.774, 1.786, 1.776, 1.823, 1.68], "their_changes_from_the_crystal's_percent": [-5.7, 2.5, -0.7, 0.7, -0.6, 2.7, -6.0], "each_face's_anions_and_any_foreign_ones_inside": {"top": ["6 O on 3 cations at 2.10 Å, -1.31 e", "3 OH on 1 cation at 2.06 Å, -0.69 e", "3 OH on 2 cations at 2.18 Å, -0.70 e", "1 OH2 on 0 cations, +0.01 e", "2 OH2 on 1 cation at 2.26 Å, +0.01 e"], "bottom": ["6 O on 3 cations at 2.10 Å, -1.31 e", "3 OH on 1 cation at 2.04 Å, -0.68 e", "3 OH on 2 cations at 2.17 Å, -0.69 e", "1 OH2 on 0 cations, +0.00 e", "2 OH2 on 1 cation at 2.30 Å, +0.01 e"]}, "cell_A": [[5.238, 0.0, 0.0], [0.0, 14.248, 0.0], [0.0, 0.0, 31.8]], "fractional_positions": {"H": "0.8243 0.3658 0.7793; 0.8668 0.1060 0.7760; 0.1063 0.6284 0.7751; 0.7359 0.4701 0.7709; 0.6456 0.6016 0.7695; 0.0974 0.7788 0.7559; 0.1016 0.2679 0.7501; 0.4375 0.5394 0.7480; 0.3420 0.8471 0.7454; 0.5517 0.9448 0.7337; 0.4912 0.3055 0.7187; 0.4559 0.7239 0.7141; 0.8337 0.4045 0.2902; 0.9988 0.8531 0.2807; 0.0438 0.1917 0.2674; 0.9327 0.6208 0.2551; 0.9846 0.2921 0.2547; 0.5767 0.8861 0.2512; 0.5880 0.3707 0.2455; 0.1284 0.5598 0.2307; 0.2448 0.6893 0.2303; 0.6168 0.5278 0.2284; 0.3673 0.0564 0.2256; 0.5366 0.7033 0.2207", "O": "0.5228 0.5520 0.7751; 0.8754 0.4227 0.7653; 0.9437 0.1550 0.7597; 0.0043 0.6635 0.7553; 0.1518 0.8434 0.7480; 0.6269 0.8831 0.7300; 0.1541 0.2847 0.7217; 0.2401 0.5113 0.7037; 0.2266 0.0136 0.7024; 0.6387 0.3157 0.7005; 0.7454 0.5302 0.6941; 0.7607 0.0384 0.6898; 0.3785 0.7012 0.6885; 0.8618 0.7601 0.6766; 0.3691 0.1597 0.6622; 0.2677 0.8815 0.6474; 0.2457 0.3809 0.6470; 0.8772 0.1982 0.6452; 0.7681 0.4066 0.6360; 0.7462 0.9059 0.6352; 0.1366 0.5898 0.6332; 0.6427 0.6316 0.6200; 0.1254 0.0285 0.6078; 0.2446 0.7568 0.5907; 0.6232 0.0717 0.5902; 0.2660 0.2580 0.5889; 0.7651 0.7789 0.5802; 0.3797 0.4651 0.5798; 0.7452 0.2820 0.5789; 0.8772 0.5036 0.5606; 0.3767 0.9043 0.5520; 0.8752 0.9433 0.5351; 0.2671 0.6299 0.5336; 0.2435 0.1301 0.5329; 0.1259 0.3406 0.5235; 0.7660 0.1530 0.5234; 0.7421 0.6515 0.5233; 0.6219 0.3804 0.5041; 0.1225 0.7767 0.4973; 0.2671 0.0043 0.4780; 0.6267 0.8165 0.4778; 0.2412 0.5053 0.4778; 0.7444 0.0271 0.4684; 0.7667 0.5268 0.4674; 0.3743 0.2144 0.4662; 0.8758 0.2524 0.4492; 0.3759 0.6530 0.4405; 0.2469 0.8755 0.4225; 0.8792 0.6918 0.4216; 0.2628 0.3787 0.4208; 0.7680 0.8992 0.4124; 0.1259 0.0854 0.4114; 0.7420 0.3997 0.4104; 0.6279 0.1284 0.3934; 0.1485 0.5241 0.3782; 0.6358 0.5677 0.3685; 0.2673 0.7511 0.3656; 0.2475 0.2518 0.3655; 0.3792 0.9588 0.3559; 0.7442 0.7769 0.3546; 0.7689 0.2746 0.3532; 0.8746 0.9971 0.3390; 0.3457 0.3930 0.3215; 0.8553 0.4509 0.3130; 0.2706 0.1201 0.3117; 0.2376 0.6296 0.3073; 0.1336 0.8384 0.3006; 0.7411 0.1428 0.2989; 0.7342 0.6454 0.2984; 0.6453 0.8735 0.2792; 0.1322 0.2508 0.2616; 0.6713 0.3174 0.2590; 0.4873 0.5017 0.2465; 0.4493 0.0084 0.2418; 0.3955 0.7313 0.2356; 0.0067 0.6108 0.2268", "Hf": "0.0373 0.1393 0.6981; 0.0076 0.6339 0.6923; 0.5422 0.2742 0.6374; 0.5451 0.7757 0.6368; 0.0442 0.8902 0.5877; 0.0433 0.3876 0.5867; 0.5397 0.0232 0.5277; 0.5374 0.5190 0.5266; 0.0371 0.6379 0.4747; 0.0396 0.1338 0.4738; 0.5431 0.7694 0.4147; 0.5420 0.2664 0.4134; 0.0438 0.8827 0.3639; 0.0434 0.3821 0.3638; 0.4913 0.5227 0.3097; 0.5429 0.0180 0.3030", "Zr": "0.9706 0.4058 0.6947; 0.9541 0.9090 0.6938; 0.4703 0.5137 0.6465; 0.4676 0.0184 0.6463; 0.9695 0.1475 0.5830; 0.9705 0.6461 0.5807; 0.4692 0.7630 0.5308; 0.4701 0.2610 0.5299; 0.9714 0.8963 0.4714; 0.9686 0.3936 0.4703; 0.4703 0.5108 0.4205; 0.4718 0.0093 0.4183; 0.9751 0.1379 0.3554; 0.9663 0.6448 0.3544; 0.4699 0.7521 0.3068; 0.4735 0.2487 0.3067"}}, "notes_on_the_results": {"doubts": ["Some of its molecules are on no cation, and can turn at little cost, so its levels and the vacuum's step are those of just one of many nearly tied arrangements."]}, "run_times": ["a crystal's r²SCAN+rVV10 relaxation in VASP, with steps from PET-MAD, 2 runs (12 to 24 atoms): 255 to 776 s each on 16 vCPUs (AMD EPYC).", "a search of the faces with the learned potential PET-MAD, 14 runs (96 to 132 atoms): 465 to 2,803 s each on 16 vCPUs (AMD EPYC, Intel Xeon).", "a film's r²SCAN+rVV10 relaxation in VASP, with steps from PET-MAD, 15 runs (96 to 132 atoms): 701 to 2,454 s each on 32 vCPUs (AMD EPYC, Intel Xeon).", "relaxations with the learned potential PET-MAD, 7 runs (96 to 132 atoms): 52 to 155 s each on 8 vCPUs (AMD EPYC, Intel Xeon).", "a film's single points in VASP, in r²SCAN+rVV10, r²SCAN, PBEsol and the LDA, with Bader's charges by critic2, 2 runs (96 to 132 atoms): 2,164 to 3,124 s each on 32 vCPUs (AMD EPYC).", "a film's one-shot HSE06 single point in VASP, after one in r²SCAN+rVV10, 2 runs (96 to 132 atoms): 3,253 to 4,371 s each on 32 vCPUs (AMD EPYC).", "a crystal's single points in VASP, in r²SCAN+rVV10, r²SCAN, PBEsol and the LDA, with Bader's charges by critic2, 3 runs (12 to 24 atoms): 315 to 505 s each on 16 vCPUs (AMD EPYC).", "a crystal's one-shot HSE06 single point in VASP, after one in r²SCAN+rVV10, 2 runs (24 atoms): 281 to 642 s each on 16 vCPUs (AMD EPYC, Intel Xeon).", "a crystal's one-shot HSE06 single point in VASP, after one in r²SCAN+rVV10 (12 atoms): 210 s on 8 vCPUs (AMD EPYC).", "a molecule's r²SCAN+rVV10 relaxation in VASP, and its single points in the other functionals (3 atoms): 457 s on 16 vCPUs (AMD EPYC)."]}